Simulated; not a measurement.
{"material": "amorphous Ta₅₃Zr₄₇", "family": "amorphous metals", "design": {"base": "Ta", "second": "Zr", "second_percent": 47, "third": null, "third_percent": 0, "fourth": null, "fourth_percent": 0}, "nominal_atomic_percent": {"Ta": 53.0, "Zr": 47.0}, "method": "One cell of this glass, which learned potentials quenched from the melt and DFT then relaxed. One cell's values scatter about the glass's. So fast a quench leaves more disorder than a real glass has, and the composition may really crystallise or unmix. VASP then calculated the cells in r²SCAN at one k-point, without spin. A cell counts as relaxed if no force is over 0.15 eV/Å. For the moduli, our DFT code relaxed the atoms of this cell further, to a tolerance of 0.01 eV/Å, in r²SCAN at one k-point, at VASP's volume and with spin treated as in VASP. Atoms moved by up to 2.12 Å, so the moduli are of a slightly different structure from the other values'. Our DFT code then relaxed the atoms again under each of six strains, at ±1%. A cell gives no moduli if an atom then moves by over 0.15 Å. One k-point is coarse for a metal, so a finer mesh could move the moduli either way. The moduli are Voigt's averages, an upper bound. Neighbours are counted within the mean of their solid-angle shells, and their means are over the atoms. The mean bond length averages each kind of bond's median. The formation energy is from the elements' crystals and molecules, whose runs had their own cutoff and k-meshes, with no correction.", "check_against_measurements": {"summary": "Against measurements on amorphous metals, this method's mean error, and its root-mean-square error in a change, were: density 3% high and 9% (31 cases); Young's modulus 9% low and 17% (58 cases, and 2 with no value). Over amorphous materials of all sorts, they were 1% high and 2% for 50 bond lengths, and 1% high and 13% for 53 coordination numbers. No formation energy or thermal conductivity was compared. Magnetisations were compared almost only for alloys rich in Fe, Co and Ni. The spins start parallel, so a dilute alloy can keep a moment here and really be no ferromagnet, as Co₄₅Y₅₅ did, with 0.12 T. Moduli for which DFT relaxed the atoms under strain, as here, weren't compared with measurements. In those that were, a learned potential proposed how the atoms shift, which relaxes them less fully, and so gives stiffer values. So this record's method is probably further below measured moduli, on average, than that comparison shows.", "properties": {"density": {"bar": "missed, with an error in a change of 9%, against a bar of 5.5% and 80% for predicting no change", "least_change_taken_as_resolved": "10%"}, "Young's modulus": {"bar": "unchecked", "least_change_taken_as_resolved": "22%"}}}, "atoms_in_the_cell": {"Ta": 52, "Zr": 46}, "density_g_per_cm3": 11.09, "youngs_modulus_gpa": 75.385, "mean_coordination": 12.408, "mean_bond_length_angstrom": 3.102, "formation_energy_ev_per_atom": 0.187, "bulk_modulus_gpa": 125.138, "shear_modulus_gpa": 26.931, "failures": [], "structure_from_the_learned_potential": {"cubic_cell_side_angstrom": 12.712, "positions_angstrom": {"Ta": [[12.568, 3.188, 5.186], [1.21, 5.071, 11.68], [2.602, 8.297, 5.402], [8.44, 2.572, 7.386], [9.111, 0.373, 1.345], [4.943, 12.156, 9.658], [8.677, 10.979, 3.432], [12.694, 10.882, 12.187], [4.536, 2.833, 1.795], [11.718, 5.853, 6.234], [9.585, 6.969, 4.767], [6.312, 0.505, 7.125], [3.441, 9.129, 7.975], [1.007, 10.25, 6.614], [1.047, 7.416, 7.348], [8.609, 5.658, 2.409], [11.674, 0.954, 0.385], [12.107, 3.262, 10.587], [12.661, 0.441, 10.511], [8.038, 7.379, 0.245], [10.296, 1.366, 9.078], [2.634, 3.206, 6.04], [8.941, 9.472, 8.826], [10.897, 1.217, 6.18], [11.049, 3.701, 7.736], [2.083, 2.511, 3.31], [3.845, 11.467, 6.575], [7.88, 10.425, 0.878], [5.758, 6.774, 11.173], [11.283, 1.111, 3.35], [5.166, 11.318, 12.578], [11.314, 5.542, 3.298], [3.224, 6.968, 12.637], [0.095, 9.464, 1.791], [2.058, 11.887, 8.743], [2.684, 4.783, 1.618], [1.023, 4.657, 8.032], [5.25, 10.457, 2.54], [0.728, 7.963, 11.796], [6.252, 7.706, 8.426], [5.487, 8.625, 0.555], [3.695, 1.283, 7.743], [9.581, 2.044, 11.693], [2.311, 2.019, 10.197], [6.295, 10.402, 7.865], [8.529, 6.82, 10.281], [3.607, 0.126, 1.856], [10.815, 11.118, 1.544], [6.587, 5.039, 9.055], [7.968, 12.307, 9.232], [9.3, 4.113, 9.899], [7.331, 0.148, 11.818]], "Zr": [[1.833, 2.211, 0.166], [2.751, 6.766, 9.736], [1.474, 5.485, 4.531], [4.325, 4.672, 4.125], [3.887, 6.119, 6.863], [5.795, 3.394, 6.532], [8.372, 1.096, 4.516], [1.247, 0.401, 5.438], [3.775, 3.957, 8.867], [11.554, 11.63, 8.161], [2.723, 9.867, 0.933], [10.5, 8.768, 11.693], [9.989, 11.684, 11.25], [9.567, 3.93, 5.004], [11.071, 8.688, 7.138], [7.147, 8.212, 3.057], [12.58, 3.603, 1.639], [8.165, 8.989, 5.978], [3.667, 7.621, 2.888], [10.139, 8.305, 2.218], [6.472, 0.511, 1.992], [4.447, 1.2, 4.594], [0.568, 1.766, 7.983], [7.109, 9.678, 10.826], [6.612, 2.243, 9.662], [0.822, 12.433, 2.164], [3.839, 9.404, 10.715], [2.5, 12.162, 11.687], [6.862, 6.035, 5.35], [8.941, 11.791, 6.645], [0.48, 9.521, 9.554], [10.601, 5.558, 12.517], [9.598, 3.069, 1.917], [2.512, 10.698, 3.934], [11.498, 11.113, 4.614], [5.235, 8.755, 5.539], [12.554, 8.143, 4.479], [8.991, 6.044, 7.55], [4.76, 1.465, 11.983], [6.31, 11.453, 4.891], [0.63, 6.766, 1.619], [7.452, 4.198, 12.306], [4.2, 4.309, 11.739], [11.751, 6.328, 9.542], [6.892, 3.395, 3.43], [5.662, 5.735, 1.46]]}}, "structure_relaxed_by_dft": {"cubic_cell_side_angstrom": 12.677, "positions_angstrom": {"Ta": [[12.588, 3.112, 5.348], [1.142, 5.034, 11.552], [2.546, 8.403, 5.534], [8.381, 2.544, 7.312], [9.354, 0.156, 1.503], [4.927, 12.228, 9.677], [8.636, 10.754, 3.459], [0.129, 10.815, 12.065], [4.523, 2.908, 1.927], [11.657, 5.833, 6.237], [9.515, 6.788, 4.65], [6.342, 0.575, 7.116], [3.484, 9.198, 8.053], [0.89, 10.344, 6.603], [1.027, 7.345, 7.328], [8.908, 5.587, 2.191], [11.77, 0.814, 0.248], [12.131, 3.253, 10.446], [0.002, 0.423, 10.453], [7.969, 7.289, 0.195], [10.275, 1.318, 9.026], [2.636, 3.144, 6.005], [8.916, 9.457, 8.784], [10.84, 1.11, 6.172], [11.04, 3.642, 7.715], [1.925, 2.563, 3.236], [3.787, 11.448, 6.503], [7.951, 10.272, 0.929], [5.671, 6.833, 11.13], [11.34, 1.242, 3.462], [5.381, 11.412, 12.522], [11.538, 5.268, 3.466], [3.065, 7.036, 12.671], [0.342, 9.231, 1.64], [2.1, 11.832, 8.802], [2.499, 4.821, 1.655], [1.034, 4.582, 8.035], [5.353, 10.474, 2.536], [0.711, 7.902, 11.649], [6.222, 7.77, 8.373], [5.476, 8.624, 0.558], [3.7, 1.252, 7.664], [9.743, 2.137, 11.635], [2.403, 1.999, 10.188], [6.306, 10.408, 7.876], [8.521, 6.826, 10.186], [3.661, 0.194, 1.963], [10.925, 10.853, 1.501], [6.46, 5.128, 8.971], [7.851, 12.366, 9.335], [9.206, 4.082, 9.75], [7.507, 0.455, 11.946]], "Zr": [[1.836, 2.287, 0.192], [2.791, 6.731, 9.695], [1.503, 5.546, 4.682], [4.251, 4.817, 4.099], [3.888, 6.11, 6.925], [5.727, 3.467, 6.561], [8.294, 1.08, 4.52], [1.335, 0.41, 5.317], [3.77, 3.897, 8.91], [11.492, 11.536, 8.23], [2.907, 10.074, 0.975], [10.507, 8.699, 11.682], [9.959, 11.632, 11.242], [9.671, 3.751, 4.898], [11.036, 8.65, 7.099], [7.077, 7.989, 3.014], [12.095, 3.364, 1.442], [8.145, 8.9, 5.91], [3.391, 7.689, 2.874], [10.119, 8.27, 2.281], [6.604, 0.529, 2.081], [4.475, 1.252, 4.574], [0.565, 1.664, 7.951], [7.124, 9.648, 10.831], [6.512, 2.303, 9.611], [0.791, 12.357, 2.164], [3.815, 9.478, 10.742], [2.61, 12.251, 11.754], [6.781, 6.111, 5.519], [8.898, 11.713, 6.702], [0.511, 9.462, 9.482], [10.433, 5.317, 12.233], [8.922, 2.823, 1.708], [2.531, 10.657, 3.904], [11.433, 11.086, 4.558], [5.179, 8.82, 5.534], [12.53, 8.102, 4.401], [8.963, 6.03, 7.475], [4.848, 1.622, 12.043], [6.324, 11.429, 4.908], [0.128, 6.53, 1.397], [7.339, 4.322, 12.067], [4.078, 4.396, 11.775], [11.691, 6.3, 9.445], [6.955, 3.767, 3.632], [5.58, 5.745, 1.445]]}}, "run_times": ["tight r²SCAN relaxation in our DFT code, 6 runs (98 to 102 atoms): 58 to 281 s each on 16 vCPUs (AMD EPYC).", "r²SCAN relaxations in our DFT code at a strain of each sign, 19 runs (98 to 102 atoms): 80 to 385 s each on 16 vCPUs (AMD EPYC, Intel Xeon)."]}